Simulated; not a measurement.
{"formula": "Ba2Y2CuPtO8", "space_group": "Pnma", "property": "magnetic ground state among collinear orders", "method": {"name": "r²SCAN+U (U = 3 eV on Cu)", "program": "dft", "known_error": "It can choose the wrong order, or give one to a crystal that really has none, and on three antiferromagnets of divalent Cu in our tests, r²SCAN with a U made the strongest coupling 1.3 to 1.9 times the measured one. Its competing phases and elements may have used one too. Put on one zero, their energies agreed within 0.13 meV per atom in nine of ten, but about one magnetic run in fifty ended in another state."}, "notes": ["The moments are spins alone, and a site's is that within a sphere whose radius is about 0.4 of its atom's shortest bond.", "A label such as O3 counts that element's sites, in the structure's order.", "The values with spin–orbit coupling rest on a further run, with no atom moved and the spins started along c. All the others leave it out.", "In our tests on ten oxides and oxychlorides of divalent Cu, the gap in r²SCAN with a U missed measured ones by 0.4 eV on average, and was from 1.0 too narrow to 0.4 too wide.", "With spin–orbit coupling a gap in r²SCAN+U is usually too narrow, so it needn't be nearer the real one than the gap without.", "Where Cu is beyond divalent, the gap and the moments can be false: r²SCAN with a U gave both to LaCuO₃, whose films are paramagnetic metals (Wang et al., arXiv:2504.07369, 2025)."], "caution": "Some of these results are doubtful; see the notes after them.", "values": {"magnetic_order": "antiferromagnetic", "kind_of_order_is_decided_in_this_method": false, "net_moment_μB_per_formula_unit": 0.0, "site_moments_μB": {"Cu": [0.67, -0.67], "O3": [0.09, -0.09]}, "with_spin_orbit": {"sizes_of_spin_moments_μB": {"Cu": 0.67}}, "without_it_on_the_same_k_points": {"sizes_of_spin_moments_μB": {"Cu": 0.67}}, "list_of_orders": [{"order": "spins opposed in none of the Cu–Cu pairs at 5.68 Å, all at 6.30 Å and half at 6.62 Å", "energy_meV_per_magnetic_atom": -0.6}, {"order": "the ground state's order (spins opposed in half of the Cu–Cu pairs at 5.68 Å, all at 6.30 Å and none at 6.62 Å)", "energy_meV_per_magnetic_atom": -0.4}, {"order": "spins opposed in half of the Cu–Cu pairs at 5.68 Å, all at 6.30 Å and half at 6.62 Å", "energy_meV_per_magnetic_atom": -0.4}, {"order": "spins opposed in half of the Cu–Cu pairs at 5.68 Å, all at 6.30 Å and all at 6.62 Å", "energy_meV_per_magnetic_atom": -0.4}, {"order": "parallel spins", "energy_meV_per_magnetic_atom": 0}]}, "structure": {"cell": {"a": 13.22, "b": 5.682, "c": 10.336}, "sites": [["Ba", "4c", 0.0768, 0.25, 0.0903], ["Ba", "4c", 0.2928, 0.25, 0.8125], ["Y", "4c", 0.083, 0.25, 0.4845], ["Y", "4c", 0.3578, 0.25, 0.1872], ["Cu", "4c", 0.0392, 0.25, 0.7676], ["Pt", "4c", 0.3062, 0.25, 0.4664], ["O", "4c", 0.2045, 0.25, 0.3141], ["O", "4c", 0.4109, 0.25, 0.608], ["O", "8d", 0.0077, 0.0079, 0.637], ["O", "8d", 0.1136, 0.5069, 0.8623], ["O", "8d", 0.2179, 0.0101, 0.5558]], "relaxed_in": "r²SCAN+U (U = 3 eV on Cu)", "starting_structure": "a measured one from the Crystallography Open Database"}, "ground_state": {"method": "r²SCAN+U", "program": "dft", "energy_above_hull_meV_per_atom": 0}, "notes_on_the_results": {"notes": ["By their coarse meshes of k-points, the list's energies can be several meV off.", "The lowest orders that were compared lie within 1 meV per magnetic atom of each other, so in this method the crystal would order only below about 10 K, if at all, unless other pairs of spins couple more strongly.", "The magnetic order is undecided, since the lowest states are too close to rank with confidence. One of them has a net moment of 0.5 μB per formula unit, and the values are for another. Spins are opposed in half of the Cu–Cu pairs at 5.68 Å and in all at 6.30 Å. The spins form alternating (001) layers, 5.2 Å apart.", "This is the lowest state found from 13 collinear starts. The list's distances and energies, per Cu, are from rougher runs with fewer k-points, on the structure relaxed from parallel spins. With the full k-points, and relaxed only where that promised a gain, this state lies 0.4 meV per Cu below parallel spins. Relaxing this order promised next to no gain, so its structure is the one to which the parallel start relaxed. The order that is lowest in the list has no final run to set against this one, so the pattern of the opposed spins is in doubt. The gap depends on the order: in r²SCAN+U and on the same k-points, another state, with a net moment of 0.5 μB per formula unit, has a gap that is 0.07 eV narrower. The list leaves out further states, from −0.2 up.", "The electrons with a U may settle in several states, and this is the lowest that a search found in this cell.", "The ground state's band edges weren't searched for again with spin–orbit coupling, so its gap with that may be too wide."]}}